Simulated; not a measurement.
{"formula": "PbNi6Mn2Te3O18", "space_group": "P6_3/m", "property": "Bader charges", "method": {"name": "r²SCAN+U (U = 2.4 eV on Ni and 1.7 eV on Mn), with Bader's analysis of the density", "program": "our DFT code", "known_error": "In our tests on over 100 crystals, our DFT code's and VASP's mean charges of an element differed by 0.01 e in the median, and by about 0.3 e at most, in perchlorates, where our DFT code's match a calculation with all the electrons."}, "notes": ["A Bader charge is not an oxidation state: in a salt it's usually smaller, and in an alloy it also counts how the atoms share the space.", "Our own script averages the atoms' charges, and gives any maximum of the density on a bond between two like atoms of a non-metal or metalloid to those atoms.", "The values leave out spin–orbit coupling.", "The remaining notes are on the crystal's structure and ground state.", "In our tests on oxides, the gap in r²SCAN with a U missed measured ones by 0.5 eV on average, and was about as often too wide as too narrow.", "r²SCAN+U can choose the wrong magnetic order, or give one to a crystal that really has none."], "structure": {"cell": {"a": 9.308, "c": 8.83}, "sites": [["Pb", "2b", 0, 0, 0], ["Ni", "12i", 0.0126, 0.3604, 0.0894], ["Mn", "4f", "1/3", "2/3", 0.0603], ["Te", "6h", 0.3624, 0.3371, 0.25], ["O", "6h", 0.1336, 0.5526, 0.25], ["O", "6h", 0.2927, 0.1066, 0.25], ["O", "12i", 0.1003, 0.7945, 0.0911], ["O", "12i", 0.1294, 0.5231, 0.5876]], "relaxed_in": "r²SCAN+U (U = 2.4 eV on Ni and 1.7 eV on Mn)", "starting_structure": "a calculated one from the Materials Project"}, "values": {"mean_charges_e": {"Pb": 1.5, "Ni": 1.32, "Mn": 1.59, "Te": 3.37, "O": -1.26}, "mean_basin_volumes_Å3": {"Pb": 21.5, "Ni": 8.6, "Mn": 9.7, "Te": 8.7, "O": 11.8}}, "ground_state": {"method": "r²SCAN+U", "program": "our DFT code", "energy_above_hull_meV_per_atom": 0, "magnetic_order": "antiferromagnetic"}, "run_times": {"this_property": ["Our DFT code, r²SCAN+U single point with Bader charges (60 atoms, 80 k-points, spin-polarised): 4.5 min on 16 vCPUs (Intel Xeon)."]}}